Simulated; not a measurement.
{"property": "formation energy and charge levels of a defect in a 2D semiconductor or insulator", "host": "monolayer PdSe₂ (pentagonal)", "formula": "PdSe2", "defect": "an adatom of Bi", "symbol": "Bi_ad", "series": ["Adatoms on monolayer PdSe₂, with what is put in changing", "Monolayers with Bi as an adatom, with the host changing"], "method": "Plane-wave PAW DFT in our DFT code, on a free-standing monolayer that repeats only in its plane, with no symmetry and no vibrations. r²SCAN+rVV10 made 136 rough relaxations in a cell of 48 sites at one k-point, from different sites, remade bonds, random moves and net spins, and from the lowest neutral shapes among 120 relaxations in the learned potential PET-MAD and in another. r²SCAN+rVV10 relaxed the lowest few at each charge in the main cell of 72 sites at Γ, and HSE06, which has no dispersion here, relaxed the lowest few of those, and each charge's shape at the next. r²SCAN+rVV10 also tried HSE06's lowest. rev-vdW-DF2 relaxed only r²SCAN+rVV10's lowest, or failing that HSE06's. Each of these three functionals has its own lattice, which is held. Forces were brought under 0.025 eV/Å. The charges from −2 to +2 were tried. The screened hybrid is a single point on HSE06's structure. It is r²SCAN with a share of exact exchange that follows the sheet's calculated screening, from 7% at short range to 100% at long range. Spin–orbit coupling is only in the values that name it, which are single points with any moment along the normal. Each listed charge's lowest state in the main cell was tested by our DFT code's search for lower electronic states. A charged cell is corrected to a lone defect by our own form of the dielectric-slab correction (after Komsa and others, Phys. Rev. X 4, 031044), with r²SCAN+rVV10's static polarisabilities and the far atoms' potentials. The large cell has 180 sites.", "lab_check_and_known_error": "This kind missed its lab check for levels, sites and ionisation energies, and passed it for the type of doping. The levels were measured by tunnelling in Mo and W dichalcogenides on substrates, while these sheets are free, and are themselves uncertain by 0.1 to 0.35 eV. With spin–orbit shifts added, HSE06's one-electron levels missed 21 measured depths by 0.30 eV on average (14% of the gap, against a mark of 10%), mostly by being shallower, and ordered 87% of clearly different pairs rightly. Its charge transition levels missed 12 by 0.29 eV (15%), the screened hybrid's by 0.27 (14%), and both ordered only 55% rightly. HSE06 had the measured type of doping in 24 of 26 cases, and the site, shape or spin in 10 of 14, some of them measured on thicker crystals, and two hosts' ionisation energies missed by 3% on average. Before doubtful measurements were set aside those were 25 of 29, 10 of 15 and, for three hosts, 6%. No formation energy was checked against a measurement. In r²SCAN+rVV10, and mostly in Mo and W dichalcogenides, a cell about twice as large moved formation energies and levels by 0.02 eV on average (under 1% of the mean energy or gap), though a shallow carrier's can move by 0.2. In that functional VASP repeated 49 formation energies to 0.02 eV on average (0.7% of their mean size), and 99 levels to under 0.01 eV (0.3% of the gap). In 59 cases from across this kind, a search with three times the starts found an HSE06 state that was over 0.1 eV lower (4% of a typical gap) at 10 of 195 charges, by up to 0.85 eV, though at none in a Mo or W dichalcogenide.", "definitions": "A defect counts as named while its guests stay near their sites and no other atom leaves its own by most of a bond. Other defects of the same atoms, such as swaps, weren't searched in full. Charge transition levels are thermodynamic, between the lowest shapes and spins found at each charge, and include the weakly screened energy of charging a sheet in vacuum. Of the band gaps, only the screened hybrid's and G₀W₀'s have that energy too, so a level just beyond another method's edge (a negative depth) can be inside a free sheet's gap. The screened hybrid's depths can be a few tenths of an eV too large, as its gap is mostly wider than G₀W₀'s and lacks spin–orbit coupling. A substrate or a dielectric would narrow the gap, and make donors and acceptors shallower. A carrier spreads over the cell if its mean weight on the outer half of the atoms is over 60% of that on all. A charge that is only such a carrier isn't counted, and a method that doesn't hold a charge has no value for its levels. A defect that is positive at mid-gap acts as a donor, and one that is negative as an acceptor, while a neutral one may still be a deep trap. There two charges are given where a level lies within 0.1 eV, and a neutral defect's spread carrier counts as given up. The screening length is 2π times the in-plane polarisability. One-electron levels are Kohn–Sham eigenvalues above that method's valence band, aligned by the far atoms with no charge correction. They're among the ten bands on either side of the last filled one, less those that spread over the cell. Without spin or spin–orbit coupling each holds two electrons. HSE06's solid reservoirs have r²SCAN+rVV10's cells, which are scaled to its own minimum unless they hold layers, chains or molecules. In a limit that is rich in one of the host's elements, the monolayer sets the other's, and no further compound is considered. A method in which the monolayer is unstable against its elements has no such limits. Heights count from the bent sheet, and nearest atoms are in Å from the defect's middle, with z along the normal. Moments are Hirshfeld's. A small v is a vacancy.", "notes": ["HSE06 suits metals poorly, so its formation energies that rest on metallic Pd are less sure, though the levels don't rest on that. In HSE06, r²SCAN+rVV10 and rev-vdW-DF2 that metal has a cohesion of about 3.0, 4.4 and 4.0 eV an atom.", "Bi_ad(-1) bends or strains the whole cell, so its energy depends on the cell's size.", "In r²SCAN+rVV10 the level to the charge +2 lies well inside the valence band, and isn't listed.", "In r²SCAN+rVV10 the level to the charge -2 lies well inside the conduction band, and isn't listed."], "host_values": {"lattice_constants_Å": {"HSE06": [5.681, 5.846], "r²SCAN+rVV10": [5.642, 5.846], "rev-vdW-DF2": [5.678, 5.882]}, "bonds_in_HSE06_Å": {"Se–Se": [2.37], "Pd–Se": [2.43, 2.44]}, "band_gap_eV": {"HSE06": 2.21, "screened hybrid": 2.8, "r²SCAN+rVV10": 1.61, "rev-vdW-DF2": 1.39, "r²SCAN+rVV10 with spin–orbit coupling": 1.6, "G₀W₀ from r²SCAN, on HSE06's structure": 2.54}, "valence_band_from_the_vacuum_eV": {"HSE06": -5.97, "screened hybrid": -6.3, "r²SCAN+rVV10": -5.61, "rev-vdW-DF2": -5.6, "r²SCAN+rVV10 with spin–orbit coupling": -5.61}, "static_screening_length_in_r²SCAN+rVV10_Å": 28.5, "formation_energy_eV_per_formula_unit": {"HSE06": -1.3, "r²SCAN+rVV10": -0.51, "rev-vdW-DF2": -0.38}}, "formation_energy_when_neutral_eV": {"from solid Bi (R-3m)": {"HSE06": 1.1, "r²SCAN+rVV10": 0.9, "rev-vdW-DF2": 0.86, "r²SCAN+rVV10 in the large cell": 0.89}}, "energy_released_as_the_free_neutral_atom_joins_the_sheet_eV": {"HSE06": 1.2, "r²SCAN+rVV10": 1.64, "rev-vdW-DF2": 1.92, "r²SCAN+rVV10 in the large cell": 1.65}, "charge_with_the_Fermi_level_at_mid_gap": {"HSE06": "0", "screened hybrid": "0", "r²SCAN+rVV10": "0", "rev-vdW-DF2": "0"}, "charges_stable_within_the_gap": {"HSE06": [1, 0, -1], "screened hybrid": [1, 0, -1]}, "charge_transition_levels": [{"transition": "(+1/0)", "from_the_vacuum_eV": {"HSE06": -5.47, "screened hybrid": -5.48, "r²SCAN+rVV10": -5.37, "rev-vdW-DF2": -5.41, "r²SCAN+rVV10 with spin–orbit coupling": -5.42, "r²SCAN+rVV10 in the large cell": -5.37}, "above_the_valence_band_eV": {"HSE06": 0.51, "screened hybrid": 0.82, "r²SCAN+rVV10": 0.24, "rev-vdW-DF2": 0.18, "r²SCAN+rVV10 with spin–orbit coupling": 0.18, "r²SCAN+rVV10 in the large cell": 0.25}, "below_the_conduction_band_eV": {"HSE06": 1.71, "screened hybrid": 1.98, "r²SCAN+rVV10": 1.37, "rev-vdW-DF2": 1.21, "r²SCAN+rVV10 with spin–orbit coupling": 1.42, "r²SCAN+rVV10 in the large cell": 1.36}}, {"transition": "(0/-1)", "from_the_vacuum_eV": {"HSE06": -4.21, "screened hybrid": -4.24, "r²SCAN+rVV10": -4.24, "rev-vdW-DF2": -4.41, "r²SCAN+rVV10 with spin–orbit coupling": -4.2, "r²SCAN+rVV10 in the large cell": -4.23}, "above_the_valence_band_eV": {"HSE06": 1.76, "screened hybrid": 2.06, "r²SCAN+rVV10": 1.38, "rev-vdW-DF2": 1.19, "r²SCAN+rVV10 with spin–orbit coupling": 1.41, "r²SCAN+rVV10 in the large cell": 1.38}, "below_the_conduction_band_eV": {"HSE06": 0.45, "screened hybrid": 0.75, "r²SCAN+rVV10": 0.23, "rev-vdW-DF2": 0.2, "r²SCAN+rVV10 with spin–orbit coupling": 0.19, "r²SCAN+rVV10 in the large cell": 0.23}}], "agreement_of_the_methods": "HSE06, r²SCAN+rVV10 and rev-vdW-DF2 agree on the sign of the formation energy from the elements, and span 0.24 eV, or 22% of the largest. HSE06, screened hybrid, r²SCAN+rVV10 and rev-vdW-DF2 agree on its charge at mid-gap. From the vacuum, the 4 functionals' (+1/0) levels span 0.11 eV, or 5% of HSE06's gap. From the vacuum, the 4 functionals' (0/-1) levels span 0.20 eV, or 9% of HSE06's gap.", "states": [{"charge": 1, "method": "HSE06", "net_spin_μB": 0, "structure": "One Se lies 0.90 Å outwards and 0.60 Å sideways from a site of Se, with 2 Pd at 2.50 Å and 1 Bi at 2.64 Å. From it, that site's other neighbours are 1 Se at 3.75 Å. One Bi lies 0.88 Å beyond the sheet's outer plane of atoms, in line with a site of Se on the sheet's far side along the normal, with 2 Se at 2.64 Å and 2 Pd at 2.80 and 2.85 Å. The sheet bends by 0.4 Å across the cell.", "Bader_charges_e": ["Se -0.40", "Bi +1.04"], "one_electron_levels_in_the_gap_eV": {"HSE06": ["1.14: empty, 36% on Bi, 34% on Se, 30% on Pd", "1.75: empty, 59% on Se, 38% on Pd", "1.93: empty, 58% on Se, 41% on Pd", "2.10: empty, 55% on Se, 41% on Pd"], "r²SCAN+rVV10 with spin–orbit coupling": ["0.65 (×2): empty", "1.20 (×2): empty", "1.35 (×2): empty", "1.50 (×2): empty"]}, "charge_correction_eV": 0.71, "nearest_atoms": ["Se 0.94 -0.91 1.89", "Bi -0.94 0.91 1.70", "Pd -0.05 -2.85 0.67", "Pd 2.70 0.07 0.43", "Se -0.82 0.82 -0.93", "Pd -3.03 0.14 0.01", "Pd -0.17 3.06 0.00", "Se 2.20 -3.64 1.17", "Se -2.23 -2.13 -0.28", "Se -3.70 2.43 0.56", "Se 2.06 2.37 0.98", "Se 3.23 -2.16 -0.38"]}, {"charge": 0, "method": "HSE06", "net_spin_μB": 1, "structure": "One Se lies 0.93 Å outwards and 0.69 Å sideways from a site of Se, with 2 Pd at 2.48 and 2.50 Å and 1 Bi at 2.64 Å. From it, that site's other neighbours are 1 Se at 3.60 Å. One Bi lies 1.19 Å beyond the sheet's outer plane of atoms, in line with a site of Se on the sheet's far side along the normal, with 2 Se at 2.64 and 2.68 Å and 2 Pd at 2.98 and 3.13 Å. The sheet bends by 0.5 Å across the cell.", "largest_moments_μB": ["Bi 0.57", "Pd 0.09", "Pd 0.07"], "Bader_charges_e": ["Se -0.40", "Bi +0.74"], "one_electron_levels_in_the_gap_eV": {"HSE06": ["0.68: up, filled, 45% on Bi, 29% on Se, 26% on Pd", "2.09: up, empty, 57% on Se, 38% on Pd, 5% on Bi", "1.76: down, empty, 37% on Se, 35% on Bi, 28% on Pd", "2.13: down, empty, 57% on Se, 39% on Pd"], "r²SCAN+rVV10 with spin–orbit coupling": ["0.05 (×2): filled", "0.61: filled", "1.11: empty", "1.49 (×2): empty"]}, "nearest_atoms": ["Se 0.82 -0.75 2.05", "Bi -1.08 1.08 2.17", "Se -0.98 1.03 -0.51", "Pd 2.50 0.31 0.57", "Pd -0.22 -2.62 0.76", "Pd -3.24 0.40 0.23", "Se 2.02 -3.43 1.22", "Pd -0.40 3.33 0.12", "Se -2.41 -1.86 -0.17", "Se 1.80 2.63 1.05", "Se 3.04 -1.90 -0.29", "Se -3.89 2.69 0.72"]}, {"charge": -1, "method": "HSE06", "net_spin_μB": 0, "structure": "One Se lies 1.05 Å outwards and 0.78 Å sideways from a site of Se, with 2 Pd at 2.48 Å and 1 Bi at 2.65 Å. From it, that site's other neighbours are 1 Se at 3.67 Å. One Bi lies 1.26 Å beyond the sheet's outer plane of atoms, with 3 Se at 2.65, 2.68 and 2.73 Å and 2 Pd at 3.04 and 3.36 Å. Of the host's atoms, these have drawn apart: Se–Se from 2.37 to 3.04 Å. The sheet bends by 0.6 Å across the cell.", "Bader_charges_e": ["Se -0.41", "Bi +0.82"], "one_electron_levels_in_the_gap_eV": {"HSE06": ["0.11: filled, 69% on Se, 30% on Pd", "0.90: filled, 68% on Se, 20% on Pd, 13% on Bi"], "r²SCAN+rVV10 with spin–orbit coupling": ["0.10 (×2): filled", "0.73 (×2): filled"]}, "charge_correction_eV": 0.66, "nearest_atoms": ["Se 0.69 -0.91 2.35", "Bi -0.84 1.25 2.37", "Se -1.08 0.94 -0.28", "Pd 2.32 0.24 0.89", "Pd -0.35 -2.69 0.96", "Se 1.44 2.49 1.53", "Se 1.91 -3.50 1.35", "Pd -0.50 3.28 0.13", "Se -2.51 -1.88 0.04", "Se 2.90 -1.90 -0.11", "Pd -3.36 0.36 0.34"]}], "lowest_neutral_shapes_of_the_search": [{"method": "r²SCAN+rVV10, roughly, in the small cell", "above_the_lowest_eV": 0.0, "net_spin_μB": 1, "structure": "One Se lies 0.91 Å outwards and 0.66 Å sideways from a site of Se, with 2 Pd at 2.49 and 2.51 Å and 1 Bi at 2.65 Å. From it, that site's other neighbours are 1 Se at 3.63 Å. One Bi lies 1.12 Å beyond the sheet's outer plane of atoms, in line with a site of Se on the sheet's far side along the normal, with 2 Se at 2.65 and 2.73 Å and 2 Pd at 2.90 and 3.01 Å. The sheet bends by 0.3 Å across the cell."}, {"method": "r²SCAN+rVV10, roughly, in the small cell", "above_the_lowest_eV": 0.34, "net_spin_μB": 1, "structure": "One Bi lies 0.58 Å beyond the sheet's outer plane of atoms, in a hollow, with 3 Se at 2.69, 2.73 and 2.91 Å and 2 Pd at 2.76 and 3.16 Å. Of the host's atoms, these have drawn apart: Pd–Se from 2.44 to 3.71 Å and Se–Se from 2.39 to 3.89 Å. The sheet bends by 0.7 Å across the cell."}, {"method": "r²SCAN+rVV10, roughly, in the small cell", "above_the_lowest_eV": 0.89, "net_spin_μB": 1, "structure": "One Bi lies 1.83 Å beyond the sheet's outer plane of atoms, bridging two atoms, with 1 Se at 2.70 Å and 1 Pd at 2.72 Å. Of the host's atoms, these have drawn apart: Se–Se from 2.39 to 2.91 Å. The sheet bends by 0.3 Å across the cell."}, {"method": "r²SCAN+rVV10, roughly, in the small cell", "above_the_lowest_eV": 0.99, "net_spin_μB": 1, "structure": "One Bi lies 1.87 Å beyond the sheet's outer plane of atoms, bridging two atoms, with 2 Se at 2.71 and 2.89 Å and 1 Pd at 3.21 Å."}], "run_times": ["r²SCAN+rVV10 single point in our DFT code (48 atoms): 26 s on 4 vCPUs (AMD EPYC).", "r²SCAN+rVV10 rough relaxations of the search, up to eight in turn, in our DFT code, 29 runs (49 atoms): 128 to 5,579 s each on 4 vCPUs (AMD EPYC, Intel Xeon).", "relaxations with a learned potential, and not DFT (49 atoms): 14 s on one shared H100.", "relaxations with the learned potential PET-MAD, and not DFT (49 atoms): 84 s on 16 vCPUs (Intel Xeon).", "r²SCAN+rVV10 single point in our DFT code, 5 runs (72 to 73 atoms): 30 to 164 s each on 16 vCPUs (AMD EPYC, Intel Xeon).", "r²SCAN+rVV10 relaxation in our DFT code, 12 runs (73 atoms): 75 to 631 s each on 16 vCPUs (AMD EPYC, AMD EPYC 9755, Intel Xeon).", "HSE06 single point in our DFT code (72 atoms): 16 s on one H200.", "HSE06 relaxation in our DFT code, 8 runs (73 atoms): 130 to 1,701 s each on 16 vCPUs (AMD EPYC, Intel Xeon).", "HSE06 search for a lower electronic state in our DFT code, 3 runs (73 atoms): 641 to 2,761 s each on 32 vCPUs (AMD EPYC, Intel Xeon).", "r²SCAN+rVV10 search for a lower electronic state in our DFT code, 3 runs (73 atoms): 312 to 527 s each on 16 vCPUs (Intel Xeon).", "screened hybrid single point in our DFT code (72 atoms): 26 s on one H200.", "screened hybrid single point with a search for a lower electronic state in our DFT code, 3 runs (73 atoms): 37 to 72 s each on one H100.", "rev-vdW-DF2 single point in our DFT code (72 atoms): 23 s on 16 vCPUs (AMD EPYC).", "rev-vdW-DF2 relaxation with a search for a lower electronic state in our DFT code, 3 runs (73 atoms): 55 to 121 s each on 16 vCPUs (AMD EPYC, Intel Xeon).", "r²SCAN+rVV10 spin–orbit single point in our DFT code (72 atoms): 11 s on one H200.", "r²SCAN+rVV10 spin–orbit single point with a search for a lower electronic state in our DFT code, 3 runs (73 atoms): 18 to 30 s each on one H100.", "r²SCAN+rVV10 single point in our DFT code (180 atoms): 16 s on one H200.", "r²SCAN+rVV10 relaxation in our DFT code, 3 runs (181 atoms): 26 to 57 s each on one H100."]}